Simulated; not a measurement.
{"formula": "SrPdCuAl5", "space_group": "Imm2", "property": "plasma frequency and Fermi velocity", "method": {"name": "r²SCAN", "program": "The DFT code and BoltzTraP2 26.3.1", "known_error": "In our tests on 28 metals, its plasma frequencies missed the measured ones by 13% in the median and were mostly too high, most of all in the magnets Fe and FeSn, at 1.7 and 2.6 times the measured."}, "notes": ["BoltzTraP2 interpolated the bands from 244 irreducible k-points. The sums over the Fermi surface are at 300 K, without spin–orbit coupling. The plasma frequency is Drude's, unscreened. All electrons are taken to have one mean free path λ, which isn't calculated. Correlations that make electrons heavier are left out."], "structure": {"cell": {"a": 4.067, "b": 7.318, "c": 9.878}, "sites": [["Sr", "2a", 0, 0, 0], ["Pd", "2b", 0, 0.5, 0.2353], ["Cu", "2b", 0, 0.5, 0.7535], ["Al", "2b", 0, 0.5, 0.9919], ["Al", "4d", 0, 0.1846, 0.3417], ["Al", "4d", 0, 0.1886, 0.6521]], "relaxed_in": "r²SCAN", "starting_structure": "a calculated one from the Open Quantum Materials Database"}, "values": {"plasma_frequency_eV": 5.2, "rms_fermi_velocity_1e5_m_per_s": 8.7, "resistivity_times_mean_free_path_1e-16_ohm_m2": 16.5, "lowest_plasma_frequency_eV": 4.79, "highest_plasma_frequency_eV": 5.89, "resistivity_times_mean_free_path_along_best_axis_1e-16_ohm_m2": 13.3, "resistivity_times_mean_free_path_along_worst_axis_1e-16_ohm_m2": 19.0}, "ground_state": {"method": "r²SCAN", "program": "dft", "energy_above_hull_meV_per_atom": 0, "magnetic_order": "none"}, "notes_on_the_results": {"notes": ["The plasma frequency is 5.89 eV along a, 4.84 along b and 4.79 along c, with a root mean square of 5.20. On their own k-mesh, these sums have 0.25 states per eV and atom at the Fermi level.", "The resistivity times λ is 13.3 × 10⁻¹⁶ Ω m² along a, 18.7 along b and 19.0 along c, with a harmonic mean of 16.5."]}, "run_times": {"this_property": ["r²SCAN single point with band energies (8 atoms, 288 k-points, bands at 98 k-points): 21 s on 4 vCPUs (AMD EPYC).", "r²SCAN single point with band energies, 2 runs (8 atoms, 288 k-points): 16 s (bands at 244 k-points) and 20 s (bands at 320 k-points) on 16 vCPUs (AMD EPYC).", "BoltzTraP2, band interpolation and Boltzmann transport, 2 runs (8 atoms, 5 bands): 8 s (98 irreducible k-points) and 9 s (244 irreducible k-points) on 4 vCPUs (AMD EPYC).", "Together these used 12 vCPU-minutes."]}}